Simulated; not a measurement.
{"subject": "4H-SiC with Bi on 2.08% of the C sites (1.0×10²¹ cm⁻³)", "series": ["Dopants on 2.08% of the C sites of 4H-SiC (1.0×10²¹ cm⁻³)", "Bi on C in 4H-SiC"], "host": {"name": "4H-SiC", "space_group": "P6_3mc", "conventional_vectors_ang": {"a": [1.539, -2.665, 0.0], "b": [-3.078, 0.0, 0.0], "c": [0.0, 0.0, -10.077]}, "about": "Its lattice was relaxed beforehand in our DFT code, with r²SCAN.", "conduction_edge_at": "M", "valence_edge_at": "Γ"}, "cell": {"about": "One neutral dopant in a periodic cell with the undoped lattice, so the dopants form an ordered array, all of them substitutional, with no pairs, clusters or compensating defects. It doesn't show whether so much can be dissolved, or how much of it would be active in a real sample. In particular, one neutral dopant can't form a negative DX centre by taking another's electron.", "formula": "Si48C47Bi", "nearest_dopants_apart_ang": 10.1, "vectors_ang": [[0.0, 0.0, -10.077], [-9.233, -5.331, 0.0], [-9.233, 5.331, 0.0]]}, "structure": {"method": "r²SCAN in VASP 6.6.1 (our patched build), on a k-mesh of 3×3×3, through Γ, with our own optimiser. PBEsol first relaxed 12 starts with no symmetry in a cell of 72 atoms: the dopant on each of the 2 distinct sites, and on the best one or two, with its neighbours moved out or in, with a bond broken in either of two ways, and shaken. r²SCAN then relaxed the lowest few there, each with the symmetry that it nearly had, and the best once more with no symmetry and a bond stretched. The lowest, and up to three others that might be lower at this concentration, were then relaxed in this cell. A form with less symmetry is taken only if it's lower by about 0.03 eV. In r²SCAN, a dopant whose valence differs from the replaced atom's began with a moment, and unless one is given lost it, or was lower without it. A hybrid's own relaxation, which wasn't run, might trap a carrier that this leaves free. On a k-mesh of 5×5×5, through Γ, the best form's forces were large, so it was relaxed again there. The other forms' energies are from before that, on the first mesh.", "site": "C 2b, beside 4 Si (hexagonal)", "point_group": "3m", "keeps_the_site's_symmetry": true, "dopant's_move_ang": 0.02, "bonds_ang": ["Si 2.357", "Si 2.357", "Si 2.357", "Si 2.361"], "the_replaced_atom's_bonds_ang": ["Si 1.883", "Si 1.883", "Si 1.883", "Si 1.895"], "atoms_near_the_dopant_ang": ["Bi 0.000 0.000 0.000", "Si 1.928 1.113 0.773", "Si -1.928 1.113 0.773", "Si 0.000 -2.226 0.773", "Si 0.000 0.000 -2.360", "C 1.594 0.920 2.590", "C -1.594 0.920 2.590", "C 0.000 -1.840 2.590", "C -3.181 0.003 -0.020", "C 1.588 -2.756 -0.020", "C -1.588 -2.756 -0.020", "C 1.593 2.753 -0.020", "C -1.593 2.753 -0.020", "C 3.181 0.003 -0.020", "C 1.593 0.920 -2.635", "C -1.593 0.920 -2.635", "C 0.000 -1.840 -2.635", "Si 3.078 -1.777 0.612", "Si -3.078 -1.777 0.612", "Si 0.000 3.555 0.612", "Si 1.547 -0.893 3.134", "Si -1.547 -0.893 3.134", "Si 0.000 1.787 3.134", "Si -3.093 0.011 -1.922", "Si 1.537 -2.684 -1.922", "Si -1.537 -2.684 -1.922", "Si 1.556 2.674 -1.922", "Si -1.556 2.674 -1.922", "Si 3.093 0.011 -1.922"], "other_forms": [{"energy_over_it_eV": 0.08, "site": "C 2a, beside 4 Si (quasi-cubic)", "point_group": "3m", "keeps_the_site's_symmetry": true, "dopant's_move_ang": 0.04, "bonds_ang": ["Si 2.356", "Si 2.360", "Si 2.360", "Si 2.360"]}], "notes": ["Another site or form lies close, and the other methods might prefer it."]}, "lattice_strain": {"method": "r²SCAN in VASP 6.6.1 (our patched build): the doped cell's stress, less the undoped cell's and corrected for the plane waves' cutoff and the forces left on its atoms, over the host's stiffness. This is the strain that would free the cell, to first order, averaged over the dopant's orientations. It includes the free carriers' own effect. The bands below are at the undoped lattice, and the gap's further change is the undoped host's under this strain, in r²SCAN.", "known_error": "Against measured lattices, for 17 dopants in Si, Ge, diamond, GaAs, GaSb and two oxides, the median error in the strain over the dopants' density was 0.25 Å³, or 9%, with every sign right, which passed our check. In those oxides, Nb's in SrTiO₃ was 1% too large, and Sn's in In₂O₃ 37% too small. It has no layered host.", "mean_linear_strain_percent": 0.839, "by_axis_percent": {"across c": 0.835, "along c": 0.848}, "linear_strain_over_the_dopants'_density_ang3": 8.32, "gap's_further_change_eV": -0.013}, "bands": {"method": "Each method is a self-consistent run in VASP 6.6.1 (our patched build) on the structure above, with a Gaussian smearing of 0.08 eV and no spin–orbit coupling. Our own script unfolds its orbitals by projecting them on the host's Bloch states. A doped cell's band edge is where most of the weight of the host's edge state has gone, so the dopant's own states may lie in the gap beyond it. Where the dopant splits degenerate states, an edge or valley is the mean of those that fold onto one k-point of the cell. Changes are from the same cell with no dopant, and an edge's own shift is against the mean potential at the cores of the host's atoms beyond the dopant's neighbours. A share on an atom is that of the weight within all the atoms' spheres. Carriers count as free where over half of their orbital (or 35%, if that gives a whole number of them) lies on the host's few states nearest the edge, or nearly all on its nearest dozen, and the edge itself holds some. Two filled orbitals that share one such state evenly count as one. The plane waves reach 430 eV, with the PAW files Bi_d_GW, C_GW and Si_GW. The undoped host's Fermi surface for that many carriers comes from fine k-meshes of its primitive cell, in the same method, at 0 K, and gives the rigid bands' values. The unfolded band's shift and slope at 2 pairs of k-points then give the values with the dopant, and those with the same carriers in a uniform background in its place. Those points lie away from the array's Bragg planes, on HSE06's surface for the nearest of 0.5, 1, 2 or 3 carriers in the cell. An ordered array also slows an orbital just by mixing in the host's states that it folds nearby, as a random alloy wouldn't. So the slope is divided by that which the same mixture of up to 14 of the nearest would have in the rigid bands. The Fermi level and the edges keep the array's repulsion between those states, except among nearly level ones, whose mean is taken. The optical mass is ne²/ε₀ωp², with ωp unscreened, so a measured plasma edge lies lower by about √ε∞. It has no enhancement by phonons. None of these functionals has the carriers' dynamical screening, which narrows a real doped crystal's gap, and only the hybrid has part of their exchange. The array folds host states near the conduction edge onto each other, and the dopant's self-consistent potential mixes them. The scattering potential is the root-mean-square matrix element between those that first become nearly level, about 0.00 eV from the edge and 1.18 Å⁻¹ apart, times the cell's volume. Where a second band is nearly level at the same wavevector, the mean includes the element with it too, which may be zero by symmetry. In the Born approximation the rate of scattering between them goes as its square. It isn't a mobility, and says nothing of scattering between other states. It's left out where the dopant mixes them strongly with further levels. Levels are from the doped cell's valence edge, and their ranges are over the k-points that were run. The dopant's own are the states with over a quarter of their weight on it, within the energies that were looked at. For these levels, an edge that isn't well defined is taken as the undoped cell's, aligned by the potential at the cores, or, in a cell with no free carriers or partly filled band, as its lowest empty level, if that is higher.", "known_error": "The masses missed our check against measured plasma energies: for 10 pairs of host and dopant, HSE06's median error was 32%, and the meta-GGAs' 19 to 34%. In HSE06, Mo in In₂O₃ got no mass, and counts as a miss. P in Ge was within 1%, Sn in In₂O₃ about 10% too light, C in GaAs 45% too heavy, and Nb in SrTiO₃ 65% too light. Two labs' masses for Al in ZnO themselves differ by a factor of 1.8. The rise of the absorption edge, or of the Fermi level over the valence edge, missed our check: for 10 donors in oxides and GaN, HSE06's was always above the measured one, by a median of 0.24 eV, or 82%, and the meta-GGAs' by 0.23 to 0.29 eV. It had the right order in 39 of the 41 pairs of one lab's samples that differ by over 0.05 eV. The gap's narrowing by carriers missed our check: for Si in β-Ga₂O₃ and Zn in GaAs, HSE06 gave only about 12% of that inferred from measurements, and the meta-GGAs about 5%. Which of a dopant's carriers are bound, and its own levels, weren't checked against measurements, and one dopant in a cell can't be a mixture of charge states. Mo on 6.25% of In₂O₃'s In sites has no free electrons here in HSE06, though measured Mo-doped films have 2 to 5×10²⁰ cm⁻³. In our tests on F in ZnO and Al in Si, a cutoff of 620 eV with finer grids moved the meta-GGAs' change of gap, Fermi level and mass by at most 1%. For Al in 54 atoms of Si, a finer k-mesh moved HSE06's by 3%, 1% and under 1%. The array's shape matters. For 147 dopants in two shapes of cell, scaled to one concentration, r²SCAN's change of gap differed by a median of 0.012 eV (28% of it), and for one in ten by over 0.04 eV, or more than its own size. Between two shapes of cell, for 120 donors and acceptors in r²SCAN, the dopant's effect on the Fermi level differed by a median of 0.006 eV (2% of its depth), and for one in ten by over 0.04 eV (9%). Its effect on the mass differed by under 4% of the mass for nine in ten.", "HSE06, a screened hybrid": {"k_mesh": "2×2×2, shifted off Γ", "spin": "It was run without spin.", "outcome": "Each dopant gives 1 free electron to the host's conduction band, or 1.0×10²¹ cm⁻³.", "undoped_gap_eV": 3.136, "conduction_edge": {"note": "It isn't well defined, since the dopant spreads its weight over levels that lie well apart.", "split_between": [{"shift_eV": -0.668, "weight_percent": 18}, {"shift_eV": -0.142, "weight_percent": 13}, {"shift_eV": 0.033, "weight_percent": 65}]}, "valence_edge": {"note": "It isn't well defined, since the dopant spreads its weight over levels that lie well apart.", "split_between": [{"shift_eV": -0.296, "weight_percent": 48}, {"shift_eV": 0.413, "weight_percent": 46}]}, "free_electrons": {"undoped_in_a_uniform_background": {"gap_change_eV": -0.034, "fermi_level_above_the_conduction_edge_eV": 0.334, "optical_mass_in_electron_masses": 0.415, "unscreened_plasma_energy_eV": 1.83}, "undoped_with_rigid_bands": {"fermi_level_above_the_conduction_edge_eV": 0.329, "optical_mass_in_electron_masses": 0.42, "optical_mass_by_axis": {"across c": 0.363, "along c": 0.612}, "unscreened_plasma_energy_eV": 1.82, "states_at_the_fermi_level_per_eV_cm3": 6.5e+21}}, "impurity_bands_in_the_gap": [{"range_at_its_few_k_points_eV": [0.09, 0.41], "on_the_dopant_percent": 28, "on_its_neighbours_percent": 14, "can_hold_electrons": 6}], "dopant's_own_levels": [{"shell": "p", "range_at_its_few_k_points_eV": [0.09, 0.31], "on_the_dopant_percent": 29}], "energies_looked_at_eV": [-1.4, 6.6], "notes": ["We couldn't follow the unfolded band at the sampled k-points, where the dopant mixes strongly with it or another band crosses it, so it's given no Fermi level or mass.", "Its k-mesh is too coarse to give a wide band's mean level or filling, and may part one such band into several entries."]}, "r²SCAN, a meta-GGA": {"k_mesh": "5×5×5, through Γ", "spin": "It was run without spin.", "outcome": "Each dopant gives 1 free electron to the host's conduction band, or 1.0×10²¹ cm⁻³.", "undoped_gap_eV": 2.605, "conduction_edge": {"shift_eV": -0.1, "weight_kept_percent": 95, "on_the_dopant_percent": 2.7, "split_between": [{"shift_eV": -0.558, "weight_percent": 19}, {"shift_eV": -0.126, "weight_percent": 11}, {"shift_eV": 0.036, "weight_percent": 63}]}, "valence_edge": {"note": "It isn't well defined, since the dopant spreads its weight over levels that lie well apart.", "split_between": [{"shift_eV": -0.297, "weight_percent": 48}, {"shift_eV": 0.409, "weight_percent": 45}]}, "free_electrons": {"undoped_in_a_uniform_background": {"gap_change_eV": -0.009, "fermi_level_above_the_conduction_edge_eV": 0.332, "optical_mass_in_electron_masses": 0.428, "unscreened_plasma_energy_eV": 1.8}, "undoped_with_rigid_bands": {"fermi_level_above_the_conduction_edge_eV": 0.331, "optical_mass_in_electron_masses": 0.428, "optical_mass_by_axis": {"across c": 0.373, "along c": 0.609}, "unscreened_plasma_energy_eV": 1.8, "states_at_the_fermi_level_per_eV_cm3": 6.6e+21}, "rigid_bands'_change_with_spin_orbit_coupling": {"fermi_level's_depth_eV": 0.0, "optical_mass_percent": 0}}, "scattering_potential_for_electrons_eV_ang3": 100.0, "impurity_bands_in_the_gap": [{"mean_eV": 0.2, "range_eV": [-0.03, 0.41], "filled_percent": 100, "on_the_dopant_percent": 27, "on_its_neighbours_percent": 13, "can_hold_electrons": 6}], "dopant's_own_levels": [{"shell": "p", "lies": "in the gap", "mean_eV": 0.19, "range_eV": [-0.03, 0.38], "filled_percent": 100, "on_the_dopant_percent": 28}], "energies_looked_at_eV": [-1.4, 6.0], "notes": ["We couldn't follow the unfolded band at the sampled k-points, where the dopant mixes strongly with it or another band crosses it, so it's given no Fermi level or mass."]}, "TASK, a meta-GGA made for band gaps": {"k_mesh": "5×5×5, through Γ", "spin": "It was run without spin.", "outcome": "The dopant mixes so strongly with the host's conduction band that its electrons are neither clearly free nor clearly bound, so they are given no number, Fermi level or mass.", "undoped_gap_eV": 2.954, "conduction_edge": {"note": "It isn't well defined, since the dopant spreads its weight over levels that lie well apart.", "split_between": [{"shift_eV": -0.666, "weight_percent": 20}, {"shift_eV": -0.128, "weight_percent": 10}, {"shift_eV": 0.044, "weight_percent": 64}]}, "valence_edge": {"note": "It isn't well defined, since the dopant spreads its weight over levels that lie well apart.", "split_between": [{"shift_eV": -0.304, "weight_percent": 50}, {"shift_eV": 0.458, "weight_percent": 44}]}, "impurity_bands_in_the_gap": [{"mean_eV": 0.24, "range_eV": [-0.01, 0.46], "filled_percent": 100, "on_the_dopant_percent": 28, "on_its_neighbours_percent": 13, "can_hold_electrons": 6}], "dopant's_own_levels": [{"shell": "p", "lies": "in the gap", "mean_eV": 0.23, "range_eV": [-0.01, 0.43], "filled_percent": 100, "on_the_dopant_percent": 29}], "energies_looked_at_eV": [-1.4, 6.5]}, "LAK, a meta-GGA made for gaps and bonding": {"k_mesh": "5×5×5, through Γ", "spin": "It was run without spin.", "outcome": "The dopant mixes so strongly with the host's conduction band that its electrons are neither clearly free nor clearly bound, so they are given no number, Fermi level or mass.", "undoped_gap_eV": 3.008, "conduction_edge": {"note": "It isn't well defined, since the dopant spreads its weight over levels that lie well apart.", "split_between": [{"shift_eV": -0.716, "weight_percent": 18}, {"shift_eV": -0.199, "weight_percent": 12}, {"shift_eV": 0.032, "weight_percent": 62}]}, "valence_edge": {"note": "It isn't well defined, since the dopant spreads its weight over levels that lie well apart.", "split_between": [{"shift_eV": -0.287, "weight_percent": 52}, {"shift_eV": 0.475, "weight_percent": 41}]}, "impurity_bands_in_the_gap": [{"mean_eV": 0.27, "range_eV": [0.04, 0.48], "filled_percent": 100, "on_the_dopant_percent": 28, "on_its_neighbours_percent": 14, "can_hold_electrons": 6}], "dopant's_own_levels": [{"shell": "p", "lies": "in the gap", "mean_eV": 0.27, "range_eV": [0.04, 0.47], "filled_percent": 100, "on_the_dopant_percent": 28}], "energies_looked_at_eV": [-1.4, 6.5]}, "agreement": "The methods that give one agree on the number of free carriers."}, "run_times": ["PBEsol relaxation of a doped cell in VASP, 12 runs (72 atoms): 181 to 422 s each on 8 vCPUs (AMD EPYC).", "r²SCAN relaxation of a doped cell in VASP, 6 runs (72 to 96 atoms): 703 to 2,336 s each on 32 vCPUs (AMD EPYC, Intel Xeon).", "r²SCAN bands of the doped cell in VASP, 2 runs (96 atoms): 646 to 1,376 s each on 32 vCPUs (AMD EPYC, Intel Xeon).", "r²SCAN stress of the doped cell in VASP, 2 runs (96 atoms): 1,055 to 1,412 s each on 32 vCPUs (AMD EPYC).", "r²SCAN stress of the undoped cell in VASP (96 atoms): 1,044 s on 32 vCPUs (AMD EPYC).", "r²SCAN bands of the undoped cell in VASP (96 atoms): 635 s on 32 vCPUs (AMD EPYC).", "r²SCAN bands of the undoped cell with carriers in a uniform background in VASP (96 atoms): 962 s on 32 vCPUs (AMD EPYC).", "TASK bands of the doped cell in VASP (96 atoms): 827 s on 32 vCPUs (AMD EPYC).", "TASK bands of the undoped cell in VASP (96 atoms): 754 s on 32 vCPUs (AMD EPYC).", "TASK bands of the undoped cell with carriers in a uniform background in VASP (96 atoms): 435 s on 32 vCPUs (AMD EPYC).", "LAK bands of the doped cell in VASP (96 atoms): 712 s on 32 vCPUs (AMD EPYC).", "LAK bands of the undoped cell in VASP (96 atoms): 668 s on 32 vCPUs (AMD EPYC).", "LAK bands of the undoped cell with carriers in a uniform background in VASP (96 atoms): 512 s on 32 vCPUs (AMD EPYC).", "HSE06 bands of the doped cell in VASP (96 atoms): 4,453 s on 32 vCPUs (AMD EPYC).", "HSE06 bands of the undoped cell in VASP (96 atoms): 3,834 s on 32 vCPUs (AMD EPYC).", "HSE06 bands of the undoped cell with carriers in a uniform background in VASP (96 atoms): 2,711 s on 32 vCPUs (Intel Xeon)."]}